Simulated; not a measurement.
{"reaction": "[SnCl₃]⁻ + Cl⁻ ⇌ [SnCl₄]²⁻", "what": "Binding of Cl⁻, to give Sn(II) with 4 × chloride, at a net charge of −2", "ligand": {"name": "chloride", "as_a_neutral_molecule": "HCl", "SMILES_without_its_movable_protons,_and_with_its_donors_numbered": "[Cl-:1]"}, "about": "An equilibrium in water at 25 °C and infinite dilution, of the sort that decides what wet etches, cleans and polishes dissolve and keep in solution. A complex here has one central atom, and is given in its lowest form found, with whatever number of bound waters that has. Ions and ligands are crossed to fill series, so many of these species would really precipitate, polymerise or react further, or form too slowly to be seen, and none of that is considered.", "series": ["Binding of Cl⁻, to give M(II) with 4 × chloride, at a net charge of −2", "Binding of L, with a charge of −1, to give Sn(II) with 4 × L, at a net charge of −2", "Binding of Cl⁻, to give Sn(II) with n × chloride, at a net charge of +2 − n"], "method": {"solvent": "There are two models of the water, both inside a continuum. The fuller one gives each solute 12 explicit outer waters, beyond any that are bound to its centre. The other has no outer waters. The continuum has no hydrogen bonds, and hydrates small or highly charged ions too weakly, so without outer waters a reaction that neutralises charge is often too favourable by many powers of ten.", "structures": "The learned potential OrbMol-v2, with a cheap continuum and corrections from DFT, searched the number of bound waters, the donors, the protons' places, the shape and the conformation. The lowest forms were then relaxed in B3LYP-D4 by PySCF, in C-PCM water with SMD's radii, with def2-SVP on H to F, def2-TZVP on heavier atoms (less the main groups' f functions), and diffuse functions on N, chalcogens and halogens. They were ranked by their free energy in ωB97M-V, the main method, less 8 kJ/mol for each bound water, which is our estimate of its gain from outer waters. The lowest was given outer waters, as were any close second and any likely form with one or two more bound waters, which may last only among outer ones. The lowest of those was then taken, by that method and the potential's vibrations, or by DFT's own where those were in doubt. It's used in every method. The model with no outer waters uses the form from which that cluster was begun, which needn't be its own lowest. Except under its clusters, a species is described below as it is with no outer waters.", "outer_waters": "The learned potential searched about 250 arrangements of the outer waters on that form, and B3LYP-D4 relaxed the whole of the likeliest cluster in which the solute keeps its protons and ligands. Its vibrations are from one-sided differences of DFT's forces, less the potential's estimate of their anharmonic error. A solute X has the chemical potential of X(H₂O)₁₂, less that of (H₂O)₁₂ at a twelfth of the liquid's concentration. One minimum so stands for the liquid's many arrangements. Bound waters may come off as it relaxes, which leaves more than 12 outer ones, and those further ones are subtracted at water's own chemical potential. The solute's conformation isn't searched again among the waters, so it may keep an inner hydrogen bond that they would really open. A free ligand, or an ion with only water's ligands, usually has the mean of two or three independent searches. Any CCSD(T) value with outer waters is ωB97M-V's, plus what CCSD(T) changes in the reaction without them, in which each proton is for this counted as H₃O⁺ less H₂O. There is none if a species has another form among the waters.", "free_energies": "All methods share the terms for nuclear motion: a rigid rotor with B3LYP-D4's unscaled harmonic vibrations, from differences of its forces, with Grimme's free-rotor entropy for modes under about 100 cm⁻¹. Small imaginary wavenumbers, which waters' nearly free turns often give, count as real. The terms include the spin's multiplicity and the symmetry number, which for a complex and its clusters is that of its donors on the nearest ideal polyhedron, halved if it's chiral and its ligand isn't. A linear complex has the whole molecule's, if that is larger. Other forms, conformers and orbital degeneracy aren't counted. Solutes are at 1 mol/L, and water is the pure liquid.", "energies": "Final energies are single points by PySCF, in the def2-TZVPD basis with density fitting, in SMD's continuum of water at 25 °C, with SMD18's radii for Br and I and at least 2 Å for each metal. Elements past Kr have def2's scalar-relativistic core potentials, and there is no other relativity, no spin–orbit coupling and no counterpoise correction. The second continuum is C-PCM, with 1.2 times the van der Waals radii (1.32 Å for H, and at least 2.4 Å for metals) and no surface tensions. The values in a vacuum are on the same structures. There most ions with two or more negative charges don't bind their last electrons, which only the basis holds in. CCSD(T) is a composite estimate of its basis limit in a vacuum, with ωB97M-V's solvation energy added: Hartree–Fock in quadruple zeta, MP2's correlation extrapolated from triple and quadruple zeta (both by PySCF), and Psi4's DLPNO-CCSD(T) less its local MP2 in triple zeta, with its normal cut-offs, but for a tight one on pairs and looser ones on triples. The bases are jun-cc-pV(n+d)Z for H, B to F and Al to Cl, cc-pwCVnZ for the d block, and aug-cc-pwCVnZ less its highest diffuse shell for the heavier p block, with core potentials from Cu on. The d block's outer cores and the heavier p block's d shells are correlated, and other cores are frozen. On 14 small reactions of ours, the local approximation was 0.014 eV (0.6% of their mean size) from canonical CCSD(T) on average, and at most 0.04 eV (3%), and bound every complex a little too weakly.", "water": "With outer waters, a water molecule's chemical potential is the step from (H₂O)₁₂ to (H₂O)₁₃, by the means of about 16 searches of each. Without them, it's that of one molecule in the continuum, at 55.34 mol/L.", "properties": "Charges, spins and Wiberg's bond orders are of ωB97M-V's orbitals in SMD, in intrinsic atomic orbitals that are built on the free atoms' Hartree–Fock orbitals. The frontier levels are that calculation's too, where the lowest empty one is often a diffuse state, and the dipole is about the centre of mass.", "tests": "Of 464 species that were searched again with twice the starts, 13 came out over 14 kJ/mol lower with outer waters, which is 2.5 powers of ten in a constant, and 13 as much higher. The largest fall was 25 kJ/mol. Of 925 searches of outer waters on ions that had several, 1 ended over 25 kJ/mol above their middle one, or the lower of two. Such a stray is left out, but wouldn't be noticed in a complex with a ligand, which nearly always has only one. In 189 reactions with no outer waters, ωB97M-V/def2-QZVPPD was 2.9 kJ/mol from the main method on average (4.2% of their free energies' mean size). In 189 reactions with no outer waters, ωB97M-V by Psi4 was 0.9 kJ/mol from the main method on average (1.3% of their free energies' mean size).", "runs": "The runs below include those on rival forms, whose warnings needn't apply to the forms that are used."}, "results": [{"model": "with 12 outer waters", "equation": "[SnCl₃]⁻ + Cl⁻ ⇌ [SnCl₄]²⁻", "known_error": "Against 553 binding constants that were measured, or follow from measured constants, ωB97M-V's values with 12 outer waters were 2.5 powers of ten off on average (50% of their mean size), with a mean error of +1.8. The other methods' average misses were: PBE0-D3(BJ) 3.3, r²SCAN-D4 2.9, CCSD(T) 2.5 (on 131). Between like-charged cases that differ only in the ion or the ligand, the 2741 changes were off by 67% of their measured mean size, and 92% of the 1754 of a power of ten or more had the right sign. Within one oxidation state, the 2708 changes were off by 67% of their measured mean size, and 92% of the 1736 of a power of ten or more had the right sign. The check of ωB97M-V, whose marks were 2 powers of ten, 50% and 85%, was missed. For the 270 with a ligand that we class, like this one, as binding by one donor, the mean error was +0.3, with a standard deviation of 1.9. For the 12 with this case's charges, the mean error was −0.8, with a standard deviation of 2.0. For the 15 with this ion, the mean error was +0.1, with a standard deviation of 3.9. For the 39 with this ligand, the mean error was −1.0, with a standard deviation of 2.0.", "scatter": "Independent searches of one solute's outer waters scatter by about 6 kJ/mol, which here is a standard deviation of about 1.5 in the value.", "log₁₀ K of binding": {"ωB97M-V": -2.4, "PBE0-D3(BJ)": -2.7, "r²SCAN-D4": -3.1, "CCSD(T)": -2.5}, "agreement": "The 4 methods agree in sign, and span 0.7, or 29% of ωB97M-V's value. They share the structures and the model of the water, whose errors aren't in that spread."}, {"model": "with no outer waters", "equation": "[SnCl₃]⁻ + Cl⁻ ⇌ [SnCl₄]²⁻", "known_error": "Against 553 binding constants that were measured, or follow from measured constants, ωB97M-V's values with no outer waters were 9.3 powers of ten off on average (185% of their mean size), with a mean error of +9.3. The other methods' average misses were: PBE0-D3(BJ) 10.0, r²SCAN-D4 10.1, LC-ωPBE-D3(BJ) 10.4, CCSD(T) 9.1 (on 188). Between like-charged cases that differ only in the ion or the ligand, the 2741 changes were off by 121% of their measured mean size, and 93% of the 1754 of a power of ten or more had the right sign. Within one oxidation state, the 2708 changes were off by 120% of their measured mean size, and 93% of the 1736 of a power of ten or more had the right sign. The check of ωB97M-V, whose marks were 2 powers of ten, 50% and 85%, was missed. For the 270 with a ligand that we class, like this one, as binding by one donor, the mean error was +6.9, with a standard deviation of 5.1. For the 12 with this case's charges, the mean error was +3.5, with a standard deviation of 5.4. For the 15 with this ion, the mean error was +10.8, with a standard deviation of 7.8. For the 39 with this ligand, the mean error was +8.3, with a standard deviation of 4.2.", "log₁₀ K of binding": {"ωB97M-V": -2.1, "PBE0-D3(BJ)": -1.9, "r²SCAN-D4": -1.8, "LC-ωPBE-D3(BJ)": -2.9, "CCSD(T)": -2.2}, "agreement": "The 5 methods agree in sign, and span 1.1, or 52% of ωB97M-V's value. They share the structures and the model of the water, whose errors aren't in that spread.", "in_another_continuum": {"ωB97M-V in C-PCM": -1.6}}], "free_energy's_parts_kJ_per_mol": {"ωB97M-V energy in a vacuum": 206.0, "ωB97M-V SMD solvation": -215.2, "B3LYP-D4 nuclear motion, with spin and symmetry": 21.2, "total with no outer waters": 12.0, "ωB97M-V change to the model with outer waters": 1.8, "total with 12 outer waters": 13.8}, "species": [{"species": "[SnCl₃]⁻", "spin": "singlet", "coordination_number": 3, "shape": "trigonal pyramidal", "bonds_to_the_centre": [{"donor": "Cl", "B3LYP-D4_lengths_Å": [2.557, 2.557, 2.558], "ωB97M-V_bond_orders": [0.64, 0.64, 0.64]}], "ωB97M-V_charges_e": {"Sn": 0.79, "Cl, on average": -0.6}, "ωB97M-V_levels_eV": {"highest filled": -8.656, "lowest empty": 0.769}, "ωB97M-V_dipole_D": 6.88, "ωB97M-V_SMD_solvation_energy_kJ_per_mol": -199.1, "CCSD_T1_diagnostic": 0.0131, "B3LYP-D4_zero_point_energy_kJ_per_mol": 5.8, "B3LYP-D4_symmetric_stretch_of_the_bonds_to_the_centre_cm⁻¹": 247, "symmetry_number": 3, "searched": {"relaxations by the learned potential": 352, "constitutions ranked by DFT": 8, "forms that DFT began to relax": 11}, "forms_compared_with_outer_waters": {"about": "Each is from its own search, and as DFT left it. Their free energies are by ωB97M-V and the learned potential's vibrations, and are unsure by about 10 kJ/mol. ", "forms": [{"form": "[SnCl₃]⁻", "spin": "singlet", "shape": "trigonal pyramidal", "donors": {"Cl": 3}, "free_energy_kJ_per_mol": 0}, {"form": "[SnCl₃(H₂O)]⁻", "spin": "singlet", "shape": "seesaw", "donors": {"Cl": 3, "H₂O": 1}, "free_energy_kJ_per_mol": 14}]}, "its_clusters_with_outer_waters": [{"hydrogen_bonds_given_to_the_outer_waters": 0, "hydrogen_bonds_taken_from_them": 6, "ωB97M-V_charge_on_them_e": -0.24, "B3LYP-D4_bonds_to_the_centre_Å": {"Cl": [2.554, 2.583, 2.611]}, "ωB97M-V_chemical_potential_less_that_with_no_outer_waters_kJ_per_mol": 18.3}]}, {"species": "Cl⁻", "spin": "singlet", "ωB97M-V_most_negative_donor's_charge_e": -1.0, "ωB97M-V_levels_eV": {"highest filled": -8.9, "lowest empty": 2.17}, "ωB97M-V_dipole_D": 0.0, "ωB97M-V_SMD_solvation_energy_kJ_per_mol": -269.7, "CCSD_T1_diagnostic": 0.0066, "B3LYP-D4_zero_point_energy_kJ_per_mol": 0.0, "symmetry_number": 1, "its_clusters_with_outer_waters": [{"hydrogen_bonds_given_to_the_outer_waters": 0, "hydrogen_bonds_taken_from_them": 4, "ωB97M-V_charge_on_them_e": -0.25, "ωB97M-V_chemical_potential_less_that_with_no_outer_waters_kJ_per_mol": -32.2}, {"hydrogen_bonds_given_to_the_outer_waters": 0, "hydrogen_bonds_taken_from_them": 4, "ωB97M-V_charge_on_them_e": -0.27, "ωB97M-V_chemical_potential_less_that_with_no_outer_waters_kJ_per_mol": -30.5}, {"hydrogen_bonds_given_to_the_outer_waters": 0, "hydrogen_bonds_taken_from_them": 4, "ωB97M-V_charge_on_them_e": -0.26, "ωB97M-V_chemical_potential_less_that_with_no_outer_waters_kJ_per_mol": -31.9}]}, {"species": "[SnCl₄]²⁻", "spin": "singlet", "coordination_number": 4, "shape": "distorted seesaw", "bonds_to_the_centre": [{"donor": "Cl", "B3LYP-D4_lengths_Å": [2.58, 2.581, 2.855, 2.859], "ωB97M-V_bond_orders": [0.62, 0.62, 0.37, 0.37]}], "ωB97M-V_charges_e": {"Sn": 0.75, "Cl, on average": -0.69}, "ωB97M-V_levels_eV": {"highest filled": -7.841, "lowest empty": 0.774}, "ωB97M-V_dipole_D": 3.88, "ωB97M-V_SMD_solvation_energy_kJ_per_mol": -684.0, "CCSD_T1_diagnostic": 0.0121, "B3LYP-D4_zero_point_energy_kJ_per_mol": 6.2, "symmetry_number": 2, "searched": {"relaxations by the learned potential": 352, "constitutions ranked by DFT": 10, "forms that DFT began to relax": 13}, "B3LYP-D4_harmonic_wavenumbers_cm⁻¹": "48 53 73 86 99 109 140 204 230", "B3LYP-D4_atoms_Å": "Sn 0.000 0.000 0.000; Cl -1.015 -1.545 1.799; Cl 1.808 0.965 1.569; Cl 1.762 -2.079 -0.864; Cl -1.809 2.097 0.695", "its_clusters_with_outer_waters": [{"hydrogen_bonds_given_to_the_outer_waters": 0, "hydrogen_bonds_taken_from_them": 9, "ωB97M-V_charge_on_them_e": -0.47, "B3LYP-D4_bonds_to_the_centre_Å": {"Cl": [2.587, 2.593, 2.765, 2.997]}, "ωB97M-V_chemical_potential_less_that_with_no_outer_waters_kJ_per_mol": -11.5}], "the_first_cluster's_B3LYP-D4_atoms_Å": "Sn 0.000 0.000 0.000; Cl -0.057 -1.944 1.706; Cl 1.064 1.720 1.622; Cl 2.707 -0.986 -0.827; Cl -2.520 0.806 0.804; O 1.086 -0.306 5.666; H 1.702 -0.585 4.948; H 0.673 0.529 5.338; O -0.840 -2.126 4.940; H -0.663 -2.155 3.982; H -0.175 -1.471 5.276; O -4.703 3.288 4.462; H -4.013 2.605 4.279; H -5.536 2.794 4.479; O -0.108 1.980 4.652; H -1.060 1.786 4.467; H 0.298 1.977 3.765; O -3.903 -1.797 2.078; H -3.485 -1.038 1.616; H -4.841 -1.743 1.835; O -3.383 -1.078 4.730; H -2.486 -1.463 4.882; H -3.631 -1.394 3.831; O 4.476 -0.478 1.812; H 4.499 0.504 1.734; H 3.990 -0.749 1.005; O 4.167 1.775 -1.433; H 5.018 1.583 -1.855; H 3.725 0.901 -1.354; O -2.716 1.439 3.957; H -2.976 0.538 4.293; H -2.629 1.314 2.989; O 2.571 -1.392 3.590; H 1.834 -1.577 2.977; H 3.275 -1.008 3.013; O 4.274 2.267 1.304; H 4.326 2.171 0.324; H 3.314 2.250 1.477; O 0.681 -2.879 -2.484; H -0.178 -2.482 -2.271; H 1.325 -2.326 -1.996"}], "run_times": ["a search by a learned potential (OrbMol-v2, with a cheap continuum), with single points by B3LYP-D4 in C-PCM water in PySCF, 3 runs (3 to 11 atoms): 18 to 114 s each on 8 vCPUs (AMD EPYC).", "relaxation of the likeliest forms by B3LYP-D4 in C-PCM water, in PySCF, 2 runs (3 to 7 atoms): 17 to 105 s each on 4 vCPUs (AMD EPYC).", "a search by a learned potential (OrbMol-v2, with a cheap continuum), with single points and forces by B3LYP-D4 in C-PCM water in PySCF, 2 runs (10 to 11 atoms): 88 to 99 s each on 8 vCPUs (AMD EPYC).", "relaxation of the likeliest forms by B3LYP-D4 in C-PCM water, in PySCF, 3 runs (8 to 11 atoms): 87 to 223 s each on 8 vCPUs (AMD EPYC, Intel Xeon).", "vibrations by B3LYP-D4 in C-PCM water, in PySCF, 3 runs (3 to 5 atoms): 5 to 106 s each on 4 vCPUs (AMD EPYC, Intel Xeon).", "def2-TZVPD single points in PySCF, in four functionals in SMD water, and in ωB97M-V also in C-PCM and a vacuum, 5 runs (1 to 5 atoms): 9 to 71 s each on 4 vCPUs (AMD EPYC).", "a search for forms with more bound waters by a learned potential (OrbMol-v2, with a cheap continuum), with single points by B3LYP-D4 in C-PCM water in PySCF, 2 runs (8 to 10 atoms): 22 to 29 s each on 8 vCPUs (AMD EPYC, Intel Xeon).", "a search of outer waters by a learned potential (OrbMol-v2, with a cheap continuum), 7 runs (37 to 44 atoms): 419 to 663 s each on 32 vCPUs (AMD EPYC).", "relaxation with outer waters by B3LYP-D4 in C-PCM water, in PySCF, 7 runs (37 to 44 atoms): 310 to 1,043 s each on 16 vCPUs (AMD EPYC, Intel Xeon).", "def2-TZVPD single points in PySCF, in three functionals in SMD water, 3 runs (40 to 43 atoms): 511 to 841 s each on 16 vCPUs (AMD EPYC, Intel Xeon).", "vibrations with outer waters by B3LYP-D4 in C-PCM water, in PySCF, 5 runs (37 to 41 atoms): 642 to 1,926 s each on 32 vCPUs (AMD EPYC, Intel Xeon).", "single point by B3LYP-D4 in C-PCM water, in PySCF (1 atoms): 11 s on 4 vCPUs (AMD EPYC).", "def2-TZVPD single points in PySCF, in three functionals in SMD water, 3 runs (37 atoms): 535 to 639 s each on 8 vCPUs (AMD EPYC, Intel Xeon)."]}